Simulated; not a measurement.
{"reaction": "AsMe2(CF3) → AsMe2 + CF3", "what": "Loss of CF3 from dimethyl(trifluoromethyl)arsine as a radical, in the gas", "ligands": {"Me": "methyl", "CF3": "trifluoromethyl"}, "about": "Each species is calculated as one uncharged molecule in vacuum, in its lowest form found, whatever its form in a real solid, liquid or vapour. Molecules are chosen to fill series, and some have never been made.", "series": ["Loss of CF3 from MMe2(CF3) as a radical, in the gas", "Loss of X from AsMe2X as a radical, in the gas", "Loss of CF3 from As(CF3)Z2 as a radical, in the gas"], "method": {"program": "The DFT code, in Gaussian basis sets, with all electrons and scalar relativity (X2C).", "structures": "Shapes, conformers and spins were searched with the learned potential OrbMol-v2. The lowest few of each spin were then relaxed in PBE0-D3(BJ), which also gave the harmonic vibrations. That used x2c-TZVPPall on C and H, and the energies' basis on other atoms.", "energies": "Single points on those structures, each with a search for lower electronic states, in x2c-TZVPPall (quadruple zeta from K on) with added diffuse functions, and with no counterpoise correction. Open shells are unrestricted, and so is a singlet where that lowers it. Each species has the spin that is lowest in ωB97M-V, which is the main method. ωB97M(2) is a double hybrid.", "CCSD(T)": "On restricted Hartree–Fock orbitals, in x2c-TZVPPall, plus MP2's change on going to x2c-QZVPPall with added diffuse functions. Hf to Hg instead have cc-pwCVTZ-PP and cc-pwCVQZ-PP, with core potentials. The valence is correlated, with any shells just under it, and the rest is frozen. It isn't extrapolated to a complete basis.", "thermal_terms": "An ideal gas at 1 bar, of rigid rotors with PBE0-D3(BJ)'s unscaled harmonic vibrations. The entropy of modes under about 100 cm⁻¹ is damped by Grimme's formula. Only one conformer counts, so entropies and free energies of floppy molecules are rough. All the methods share these terms, and the spin–orbit shift.", "charges_and_bond_orders": "Intrinsic charges and spin populations come from the DFT code's own form of intrinsic atomic orbitals, and bond orders are Wiberg–Mayer indices in similar orbitals.", "spin_orbit_coupling": "Only degenerate radicals' first-order lowering is counted, from their PBE0 orbitals, or for a free atom from the DFT code's built-in PBE atom."}, "check_against_measurements": "On 36 measured main-group bond enthalpies (nearly all to H, halogens or alkyls, and none of them to Ga or In), ωB97M-V is off by a mean of 10 kJ/mol (3.1%), and passes the marks that were set beforehand. Its changes between like molecules are 18% off, and 40 of the 40 clear ones have the right sign. The other methods' mean errors are PBE0-D3(BJ) 4.7% on 39, r²SCAN-D4 5.4% on 39, ωB97M(2) 3.3%, CCSD(T) 3.3% on 38. Cases that the two ωB97M functionals were probably fitted to don't count for those.", "check_of_the_search": "Of 139 random reactions that were searched again, with 2.5 times the effort and other random starts, 0 of 263 species and 2 of 32 saddles came out over 4 kJ/mol lower. The largest fall in a barrier was 41 kJ/mol (13%). The reaction enthalpies moved by a mean of 0.1 kJ/mol (0.04%). That leaves out 1 whose repeat hadn't ended.", "products_less_reactants": {"enthalpy_at_298_K_kJ_per_mol": {"ωB97M-V": 286.3, "PBE0-D3(BJ)": 267.4, "r²SCAN-D4": 261.9, "ωB97M(2)": 289.1, "CCSD(T)": 283.6}, "agreement": "The 5 values agree on its sign. They span 27 kJ/mol, or 10% of ωB97M-V's.", "its_parts_kJ_per_mol": {"ωB97M-V electronic energy": 294.1, "spin–orbit shift": 0.0, "PBE0-D3(BJ) zero-point energy": -9.2, "heating to 298 K": 1.4}, "PBE0-D3(BJ)_entropy_at_298_K_J_per_mol_K": 181, "ωB97M-V_Gibbs_energy_at_1_bar_kJ_per_mol": {"298 K": 232, "500 K": 195, "700 K": 159}, "D3(BJ)_dispersion's_part_of_PBE0's_value_kJ_per_mol": 9.1}, "the_broken_bond_in_PBE0-D3(BJ)": {"ligand": "CF3", "distances_Å": {"As–C": 2.007}, "bond_order": 0.87, "relaxed_force_constant_N_per_m": 228, "ligand's_intrinsic_charge_e": -0.22, "ligand's_Bader_charge_e": -0.44, "electronic_energy_to_part_the_unrelaxed_fragments_kJ_per_mol": 295, "their_relaxation_afterwards_kJ_per_mol": {"the rest": -2, "the ligand": -18}}, "ceilings_on_the_rate": {"method": "A rough ceiling, as no path was searched: the equilibrium constant, times the rate at which the two products would rejoin if every collision of hard spheres 5 Å across did so, and at most kT/h. A barrier to rejoining, a change of spin or the need to line up makes the real rate lower, perhaps by powers of ten. It's the forward rate alone, in the high-pressure limit, so a small molecule at a reactor's pressure can be far slower, and a surface far faster. The rates aren't checked against measurements, and an error of 10 kJ/mol changes one 8-fold at 300 °C. The methods share their entropies, whose error can be tenfold too, and isn't in the spread.", "200 °C": {"log10_of_the_rate_per_s": {"ωB97M-V": -12.3, "PBE0-D3(BJ)": -10.2, "r²SCAN-D4": -9.6, "ωB97M(2)": -12.6, "CCSD(T)": -12.0}, "spread_across_methods_in_powers_of_ten": 3.0, "in_ωB97M-V": {"set_by": "the products' parting", "ΔH_kJ_per_mol": 284, "log10_of_the_prefactor_of_exp(−ΔH/RT)_per_s": 19.0}}, "300 °C": {"log10_of_the_rate_per_s": {"ωB97M-V": -6.9, "PBE0-D3(BJ)": -5.1, "r²SCAN-D4": -4.6, "ωB97M(2)": -7.1, "CCSD(T)": -6.6}, "spread_across_methods_in_powers_of_ten": 2.5, "in_ωB97M-V": {"set_by": "the products' parting", "ΔH_kJ_per_mol": 283, "log10_of_the_prefactor_of_exp(−ΔH/RT)_per_s": 18.9}}, "400 °C": {"log10_of_the_rate_per_s": {"ωB97M-V": -3.0, "PBE0-D3(BJ)": -1.6, "r²SCAN-D4": -1.1, "ωB97M(2)": -3.3, "CCSD(T)": -2.8}, "spread_across_methods_in_powers_of_ten": 2.1, "in_ωB97M-V": {"set_by": "the products' parting", "ΔH_kJ_per_mol": 281, "log10_of_the_prefactor_of_exp(−ΔH/RT)_per_s": 18.8}}}, "species": [{"species": "AsMe2(CF3)", "name": "dimethyl(trifluoromethyl)arsine", "formula": "C3H6AsF3", "spin": "singlet", "starts_relaxed": {"by the learned potential": 16, "by DFT, until clearly higher": 2}, "in_PBE0-D3(BJ)": {"bonds_to_the_centre": [{"ligand": "Me", "count": 2, "distances_Å": {"As–C": 1.958}, "bond_order": 0.98, "relaxed_force_constant_N_per_m": 250, "ligand's_intrinsic_charge_e": -0.15}, {"ligand": "CF3", "count": 1, "distances_Å": {"As–C": 2.007}, "bond_order": 0.87, "relaxed_force_constant_N_per_m": 228, "ligand's_intrinsic_charge_e": -0.22}], "angles_degrees": {"C–As–C": [95, 98]}, "centre's_charge_e": {"intrinsic": 0.53, "Bader": 0.94}, "dipole_moment_D": 2.6, "highest_filled_level_eV": -7.45, "orbital_gap_eV": 7.12, "zero_point_energy_kJ_per_mol": 232.1, "entropy_at_298_K_J_per_mol_K": 392, "strongest_harmonic_infrared_bands_[cm⁻¹,km/mol]": [[864, 27], [917, 13], [1142, 415], [1164, 270], [1466, 20]], "atoms_Å": "As 0.000 0.000 0.000; C 1.896 0.329 0.360; H 2.181 1.345 0.093; H 2.067 0.167 1.424; H 2.496 -0.385 -0.203; C -0.717 1.646 0.779; H -0.142 2.516 0.466; H -1.758 1.761 0.479; H -0.675 1.551 1.864; F 0.719 -0.140 -2.680; C 0.052 0.705 -1.878; F 0.638 1.907 -2.009; F -1.191 0.825 -2.371"}}, {"species": "AsMe2", "name": "dimethylarsenic", "formula": "C2H6As", "spin": "doublet", "⟨S²⟩_in_ωB97M-V": 0.753, "starts_relaxed": {"by the learned potential": 16, "by DFT, until clearly higher": 1}, "in_PBE0-D3(BJ)": {"bonds_to_the_centre": [{"ligand": "Me", "count": 2, "distances_Å": {"As–C": 1.963}, "bond_order": 1.01, "relaxed_force_constant_N_per_m": 243, "ligand's_intrinsic_charge_e": -0.17}], "angles_degrees": {"C–As–C": [96]}, "centre's_charge_e": {"intrinsic": 0.34, "Bader": 0.58}, "centre's_intrinsic_spin_population": 0.99, "dipole_moment_D": 1.13, "highest_filled_level_eV": -5.79, "orbital_gap_eV": 3.56, "zero_point_energy_kJ_per_mol": 190.6, "entropy_at_298_K_J_per_mol_K": 309, "strongest_harmonic_infrared_bands_[cm⁻¹,km/mol]": [[589, 31], [912, 22], [1459, 19], [3046, 22], [3156, 14]], "atoms_Å": "As 0.000 0.000 0.000; C 1.621 -0.310 -1.063; H 2.457 0.257 -0.650; H 1.878 -1.371 -1.050; H 1.450 0.003 -2.092; C 0.733 -0.680 1.690; H -0.020 -0.608 2.472; H 1.035 -1.723 1.577; H 1.607 -0.094 1.979"}}, {"species": "CF3", "name": "trifluoromethyl radical", "formula": "CF3", "smiles": "F[C](F)F", "spin": "doublet", "⟨S²⟩_in_ωB97M-V": 0.752}], "run_times": ["search over shapes, conformers and spins, with the learned potential OrbMol-v2, 3 runs (4 to 13 atoms): 13 to 24 s each on 4 vCPUs (AMD EPYC, Intel Xeon).", "PBE0-D3(BJ) relaxations and vibrations, in the DFT code (13 atoms): 127 s on 8 vCPUs (AMD EPYC).", "single points in four functionals, with PBE0's charges and bond orders, in the DFT code (13 atoms): 83 s on 8 vCPUs (AMD EPYC).", "PBE0-D3(BJ) relaxations and vibrations, in the DFT code, 2 runs (4 to 9 atoms): 25 to 40 s each on 4 vCPUs (AMD EPYC).", "single points in four functionals, with PBE0's charges and bond orders, in the DFT code, 2 runs (4 to 9 atoms): 10 to 40 s each on 4 vCPUs (AMD EPYC).", "CCSD(T) in a triple-zeta basis, and MP2 in a quadruple-zeta one, in the DFT code (13 atoms): 98 s on 16 vCPUs (AMD EPYC).", "CCSD(T) in a triple-zeta basis, and MP2 in a quadruple-zeta one, in the DFT code (9 atoms): 69 s on 8 vCPUs (AMD EPYC).", "CCSD(T) in a triple-zeta basis, and MP2 in a quadruple-zeta one, in the DFT code (4 atoms): 17 s on 4 vCPUs (AMD EPYC).", "PBE0-D3(BJ) single points of the two unrelaxed fragments, in the DFT code (9 atoms): 4 s on 4 vCPUs (AMD EPYC)."]}